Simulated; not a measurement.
{"formula": "Mn6ZnGaN2", "space_group": "Fm-3m", "property": "relaxed structure and formation energy", "method": {"name": "r²SCAN", "program": "dft", "known_error": "On magnetic metals in our tests, it missed measured formation enthalpies by 0.08 eV per atom and volumes by 2% on average. Its competing phases and elements may have used any of our builds. Put on one zero, their energies agreed within 0.13 meV per atom in nine of ten, but about one magnetic run in fifty ended in another state."}, "notes": ["A learned potential took the relaxation's first steps, and DFT finished it. No distortion of lower symmetry was looked for, except any that an order of spins or orbitals brings, so the crystal may be unstable against one.", "The hull is built from a list of measured and predicted phases of these elements, in the same method. Most of those were relaxed by a learned potential and then loosely by DFT, which in a few left the potential's cell as it was.", "In our tests the cohesive energies of 22 transition metals missed by 0.4 eV per atom on average, and a compound carries its elements' errors in proportion.", "The states at the Fermi level are averaged over about 0.1 eV.", "Our list of phases has no other structure of this formula, so none was compared.", "r²SCAN can give a metal moments that are too large, or that the real one lacks, and can choose the wrong order."], "caution": "Some of these results are doubtful; see the notes after them.", "values": {"formation_energy_eV_per_atom": -0.386, "energy_above_hull_meV_per_atom": 1, "cohesive_energy_eV_per_atom": 3.71, "band_gap_eV": 0.0, "states_at_fermi_level_per_eV_per_atom": 0.38, "unenhanced_sommerfeld_coefficient_mJ_per_K2_per_mol_of_atoms": 0.89, "density_g_per_cm3": 6.73, "volume_Å3_per_atom": 12.17, "magnetic_order": "antiferromagnetic", "kind_of_order_is_decided_in_this_method": false, "net_moment_μB_per_formula_unit": 0.0, "dimensions_of_bonding": 3, "is_polar": false, "nearest_neighbours_Å": {"Mn–N": 1.97, "Mn–Ga": 2.78, "Mn–Zn": 2.78}, "neighbours": {"Mn": "2 N at 1.97 Å (180° apart), 2 Zn at 2.78 Å, 8 Mn at 2.78 Å and 2 Ga at 2.78 Å", "Zn": "12 Mn at 2.78 Å [cuboctahedron]", "Ga": "12 Mn at 2.78 Å [cuboctahedron]", "N": "6 Mn at 1.97 Å [NMn₆ octahedron]"}, "shortest_distances_of_other_pairs_Å": {"Zn–Ga": 3.93}, "lowest_mixture_of_other_formulas": [{"formula": "Mn3GaN", "space_group": "Pm-3m", "share_of_atoms": 0.5, "formation_energy_eV_per_atom": -0.411, "structure_is_from": "the Materials Project"}, {"formula": "Mn3ZnN", "space_group": "Pm-3m", "share_of_atoms": 0.5, "formation_energy_eV_per_atom": -0.362, "structure_is_from": "the Materials Project"}], "energy_above_that_mixture_meV_per_atom": 1}, "structure": {"cell": {"a": 7.866}, "sites": [["Mn", "24d", 0, 0.25, 0.25], ["Zn", "4a", 0, 0, 0], ["Ga", "4b", 0.5, 0.5, 0.5], ["N", "8c", 0.25, 0.25, 0.25]], "relaxed_in": "r²SCAN", "before_relaxation": {"source": "a calculated one, made by putting other elements into a structure from the Materials Project or the Crystallography Open Database and relaxing it with the learned potential PET-OMat", "space_group": "Fm-3m", "cell": {"a": 7.573}, "sites": [["Mn", "24d", 0, 0.25, 0.25], ["Zn", "4a", 0, 0, 0], ["Ga", "4b", 0.5, 0.5, 0.5], ["N", "8c", 0.25, 0.25, 0.25]]}}, "notes_on_the_results": {"notes": ["The formation energy is relative to antiferromagnetic δ-Mn (lower in r²SCAN than its usual form), hcp Zn, α-Ga and N₂ molecules.", "The magnetic order is undecided, since the lowest states are too close to rank with confidence.", "In its magnetic order, a distortion strains the crystal by up to 0.5% and shifts atoms by up to 0.02 Å, which is averaged out in the structure that is given. Before that averaging, 2/3 of Mn has 2 N at 1.95 and 1.99 Å and 1/3 has 2 N at 1.95 and 1.96 Å."]}, "run_times": {"relaxation_and_ground_state": ["r²SCAN single point, 14 runs (spin-polarised): from 6 s (10 atoms, 5×5×5 k-mesh) to 2.1 min (20 atoms, 512 k-points) on 4 vCPUs, summing to 7.2 min.", "r²SCAN single point, 9 runs (spin-polarised, light settings): from 6 s (10 atoms, 7×7×7 k-mesh) to 43 s (20 atoms, 216 k-points) on 16 vCPUs, summing to 2.5 min.", "r²SCAN relaxation, 2 runs (10 atoms, 7×7×7 k-mesh, spin-polarised): 12 s (7 steps) and 38 s (6 steps) on 4 vCPUs.", "r²SCAN relaxation (20 atoms, 150 k-points, spin-polarised, 7 steps): 19 s on 16 vCPUs (AMD EPYC).", "r²SCAN relaxation, 2 runs (20 atoms, 150 k-points, spin-polarised): 4 s (5 steps) and 6 s (8 steps) on one H100 GPU.", "r²SCAN single point with band energies (20 atoms, 512 k-points, bands at 100 k-points, spin-polarised): 5 s on one H100 GPU.", "Together these used 78 vCPU-minutes and 15 s of an H100."]}}